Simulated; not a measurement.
{"formula": "RhI3", "space_group": "C2/m", "property": "electric field gradients and quadrupole couplings", "method": {"name": "r²SCAN+rVV10", "program": "dft", "known_error": "In our tests on 74 crystals, 83 quadrupole couplings of various elements lay typically 10% from the measured ones, and within 25% four times in five, though small ones can be far off."}, "notes": ["The gradients are for atoms at rest. Vzz is the tensor's principal value of largest size. A coupling is the size of eQVzz/h, for the isotope's tabulated quadrupole moment Q (Stone, IAEA, INDC(NDS)-0833, 2021). A site's number counts its element's sites in the structure's order.", "Spin–orbit coupling is left out, which can move the gradients at and beside I. In our tests it moved some heavy elements' by next to nothing, and Bi's in Bi₂Se₃ by over half.", "The remaining notes are on the crystal's structure and ground state.", "In our tests on compounds of Rh, Ir, Pd, Pt or Au with oxygen or a halogen, the gap in r²SCAN+rVV10 was typically 30 to 50% narrower than HSE06's, which may itself be too wide.", "With spin–orbit coupling a gap in r²SCAN+rVV10 is usually too narrow, so it needn't be nearer the real one than the gap without."], "structure": {"cell": {"a": 6.799, "b": 11.774, "c": 6.837, "beta": 107.87}, "sites": [["Rh", "4g", 0, 0.1666, 0], ["I", "4i", 0.2187, 0, 0.234], ["I", "8j", 0.2471, 0.3238, 0.2309]], "relaxed_in": "r²SCAN+rVV10", "starting_structure": "a calculated one from the Materials Project"}, "values": {"sites": {"Rh": {"Vzz_1e21_V_per_m2": 1.37, "asymmetry": 0.04}, "I1": {"Vzz_1e21_V_per_m2": -60.8, "asymmetry": 0.24, "Vzz_axis": "at 89° to its shortest bond (to Rh)", "isotope": "127I", "quadrupole_coupling_size_MHz": 1012, "highest_NQR_line_MHz": 300}, "I2": {"Vzz_1e21_V_per_m2": -63.2, "asymmetry": 0.23, "Vzz_axis": "at 89° to its shortest bond (to Rh)", "isotope": "127I", "quadrupole_coupling_size_MHz": 1051, "highest_NQR_line_MHz": 312}}}, "ground_state": {"method": "r²SCAN+rVV10", "program": "dft", "energy_above_hull_meV_per_atom": 0, "magnetic_order": "none"}, "notes_on_the_results": {"notes": ["By Löwdin's projections, I1's p orbital along the axis of Vzz holds 1.96 electrons, and the two across it 1.57 each on average; I2's p orbital along the axis of Vzz holds 1.96 electrons, and the two across it 1.56 each on average. These counts move charge from anions to cations, so they compare only between sites with like neighbours, and to about 0.03 electron. In our tests such counts followed large changes of a gradient, but not always those of about 10%."]}, "run_times": {"this_property": ["r²SCAN+rVV10 single point with electric field gradients (8 atoms, 160 k-points): 56 s on 4 vCPUs (Intel Xeon).", "r²SCAN+rVV10 single point (8 atoms, 160 k-points): 75 s on 4 vCPUs (Intel Xeon).", "Together these used 8.7 vCPU-minutes."]}}